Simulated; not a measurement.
{"material": "amorphous HfSiO₄", "defect": "Nb in place of Hf", "method": "These results are calculated by density functional theory, in the hybrid HSE06 unless a key names another functional. The film is modelled by 6 periodic cells, with no surface, which were chosen from 8 for a low energy, a wide gap and few dangling bonds. First the learned potential PET-MAD-S 1.6 quenched them from the melt at about 70 K/ps, with springs to keep hot anions from pairing. r²SCAN then aged each by keeping whichever of over 100 local disturbances lowered it, and r²SCAN+rVV10 relaxed it to zero stress. Plain r²SCAN then relaxed its atoms once more. Each site is a random Hf atom of a cell. The film only relaxes about the defect, and isn't melted or annealed with it, so an impurity that was there during growth may be bonded otherwise. Our plane-wave PAW DFT code relaxed each charge at fixed volume and spin, first in r²SCAN (500 eV) from distorted starts and from the neighbouring charges' structures, and then in HSE06 (450 eV) from the best of those, at Γ. Spin–orbit coupling and zero-point motion are left out. Charged cells have Kumagai and Oba's correction, and vertical levels that of Gake et al., both in our own code, with the film's dielectric constants from perturbation theory in r²SCAN, at Γ in one to three of its cells.", "known_error": "In our tests, mostly on vacancies, H and main-group guests in oxides and nitrides, a site's thermodynamic level in HSE06 moved by 0.05 eV in VASP at the same structures (root mean square), by 0.2 in a cell four times as large, and by 0.2 with 60% more starts, which moved a mean of six sites by 0.1. Most hardly moved, and a few by 1 eV or more. Those starts moved HSE06's vertical levels by 0.4 eV, and formation energies in both HSE06 and r²SCAN by 0.2, apart from two sites in Si₃N₄. Where we compared them, HSE06's gaps of such cells lay from about 1.5 eV under measured ones (SiO₂ and AlN) to about 1 over (Nb₂O₅), so whether a level near an edge is in a real film's gap isn't settled.", "check_against_measurements": "In HSE06, eleven vertical levels in amorphous oxides were 0.9 eV from measured absorption, photoemission and detrapping energies (root mean square), which misses our bar of 0.6, though an absorption also has the attraction that these leave out. The error in a change was 1.2 eV, against 2.1 for predicting none. HSE06's thermodynamic levels in two silicate glasses failed against redox potentials in melts: under 80% of pairs were in order, and changes were worse than predicting none. A melt compensates each charge and these cells don't, and the errors follow the defect's charge, by about 1 eV for each unit.", "definitions": "A level is the Fermi level at which two relaxed charges are equal in energy, whatever barrier lies between them. A vertical level keeps the atoms of its first charge, and has no attraction between electron and hole. Each method's edges are its own highest filled and lowest empty levels of the same cell with nothing added. They can be tail states, and they and the film's own traps can lie on the miscoordinated atoms that a fast quench leaves. U is the level at which a charge gains an electron less that at which it loses one. It is given only at sites where every carrier is on or beside the defect, and the spin on the Nb changes in both steps with no bond between anions made or broken, so its mean needn't be the difference of the mean levels. A carrier counts as spread if under about half of it lies in a sphere of 15 atoms' volume. So small a cell can't hold a shallow, hydrogen-like state. A state with no unpaired electron is spin-restricted. Each method has its own state of each charge, which is the lowest that it found, except that one with a spread carrier has to be 0.7 eV lower to count, and one with a carrier trapped elsewhere 0.5 eV. Charges that weren't tried can be lower, as the film itself can trap further carriers. A bond is any contact within 0.45 Å of the covalent radii's sum that no third atom bridges at over 80°. Formation energies have the Fermi level at the method's own valence edge, and exchange atoms with bcc Nb and hcp Hf. They leave out what the glass itself gained, where undoing the defect shows a gain. If the Nb held all the change, its formal valence would be the charge plus 4. An atom's spin or share is that in its Voronoi cell.", "charges_tried": ["+1", "0", "−1"], "site": "3 of 6", "place_angstrom": [1.48, 0.86, 7.5], "bonds_of_the_Hf_that_was_there_in_r2scan": "O at 1.96, O at 1.97, O at 1.99, O at 2.07, O at 2.34, O at 2.56 Å", "the_host_cells_atoms_by_number_of_bonds_in_r2scan": {"Hf": {"5": 3, "6": 9, "7": 6}, "O": {"2": 35, "3": 35, "4": 2}, "Si": {"4": 18}}, "structure_before_relaxing_made_from_the_r2scan_host": {"lattice_angstrom": [[11.518, -0.113, 0.34], [-0.113, 11.461, 0.199], [0.34, 0.199, 11.289]], "positions_angstrom": {"Hf1": [7.66, 9.2, 2.18], "Hf2": [6.88, 6.23, 3.73], "Hf3": [9.66, 10.24, 7.6], "Hf4": [7.88, 3.55, 4.8], "Hf5": [10.28, 5.76, 9.98], "Hf6": [1.87, 8.16, 2.47], "Hf7": [10.61, 1.58, 5.61], "Hf8": [9.3, 8.92, 10.45], "Hf9": [7.27, 6.75, 11.38], "Hf10": [7.3, 0.22, 5.04], "Hf11": [2.53, 3.62, 5.85], "Hf12": [1.2, 1.51, 1.29], "Hf13": [2.42, 6.29, 8.42], "Hf14": [11.29, 7.45, 7.28], "Hf15": [5.84, 5.38, 6.86], "Hf16": [9.59, 0.59, 2.69], "Hf17": [4.98, 1.98, 6.75], "O18": [6.54, 9.59, 6.0], "O19": [5.34, 0.03, 6.17], "O20": [5.98, 5.49, 8.83], "O21": [7.21, 1.67, 10.68], "O22": [5.86, 9.75, 2.57], "O23": [10.62, 7.07, 11.47], "O24": [10.53, 7.1, 2.91], "O25": [0.44, 6.56, 8.76], "O26": [6.72, 6.99, 5.91], "O27": [11.37, 9.42, 6.47], "O28": [9.76, 3.47, 5.84], "O29": [6.53, 2.09, 5.36], "O30": [7.47, 4.14, 2.76], "O31": [2.27, 10.68, 8.38], "O32": [4.5, 3.94, 6.6], "O33": [4.78, 9.69, 8.24], "O34": [9.92, 5.5, 7.9], "O35": [4.1, 11.14, 3.84], "O36": [10.92, 6.75, 5.5], "O37": [9.6, 9.0, 1.24], "O38": [0.94, 3.48, 1.36], "O39": [8.79, 10.44, 9.35], "O40": [4.07, 6.64, 6.83], "O41": [8.59, 7.06, 9.86], "O42": [3.47, 5.2, 9.66], "O43": [3.64, 10.18, 10.57], "O44": [4.86, 0.98, 9.79], "O45": [3.94, 9.11, 5.83], "O46": [4.98, 6.28, 3.23], "O47": [0.95, 9.36, 3.75], "O48": [2.9, 8.11, 9.14], "O49": [2.88, 7.24, 4.4], "O50": [5.47, 6.03, 11.29], "O51": [6.28, 4.71, 4.91], "O52": [9.72, 2.86, 8.24], "O53": [4.51, 0.02, 1.01], "O54": [0.67, 8.42, 0.95], "O55": [7.76, 8.18, 4.07], "O56": [0.88, 2.35, 5.79], "O57": [3.36, 9.27, 2.07], "O58": [7.47, 6.99, 1.95], "O59": [11.11, 0.34, 1.5], "O60": [1.78, 7.71, 6.72], "O61": [3.01, 4.6, 4.2], "O62": [3.63, 1.87, 4.95], "O63": [3.06, 2.02, 7.4], "O64": [8.87, 5.54, 4.36], "O65": [5.37, 3.51, 10.48], "O66": [1.83, 4.95, 7.04], "O67": [8.08, 4.77, 0.2], "O68": [8.18, 10.69, 3.71], "O69": [2.5, 6.3, 2.16], "O70": [0.56, 1.94, 8.87], "O71": [9.82, 1.42, 10.4], "O72": [8.67, 0.18, 6.36], "O73": [10.49, 8.63, 8.75], "O74": [10.81, 3.91, 10.33], "O75": [2.63, 1.03, 11.13], "O76": [8.84, 8.62, 6.59], "O77": [10.95, 2.26, 3.45], "O78": [10.83, 11.32, 4.65], "O79": [7.52, 8.84, 11.43], "O80": [8.19, 11.25, 1.25], "O81": [11.07, 0.33, 7.19], "O82": [8.67, 1.66, 4.22], "O83": [1.79, 11.28, 5.4], "O84": [9.98, 4.26, 1.9], "O85": [8.54, 2.22, 1.32], "O86": [6.26, 2.34, 8.23], "O87": [11.47, 4.84, 3.86], "O88": [7.74, 4.32, 6.9], "O89": [2.12, 1.01, 2.9], "Si90": [3.19, 7.68, 5.93], "Si91": [7.57, 8.34, 5.68], "Si92": [10.4, 6.05, 4.17], "Si93": [11.27, 3.71, 2.73], "Si94": [9.3, 4.13, 7.3], "Si95": [10.69, 7.78, 1.45], "Si96": [8.47, 3.89, 1.51], "Si97": [5.95, 2.17, 9.79], "Si98": [3.33, 9.64, 9.08], "Si99": [4.42, 10.41, 2.42], "Si100": [5.05, 9.92, 6.68], "Si101": [5.02, 5.05, 10.07], "Si102": [3.41, 5.94, 3.43], "Si103": [0.46, 10.37, 4.87], "Si104": [4.0, 0.22, 10.91], "Si105": [8.57, 1.3, 11.39], "Si106": [2.99, 0.63, 4.18], "Si107": [10.66, 2.5, 9.55], "Nb108": [1.48, 0.86, 7.5]}}, "gap_in_hse06_ev": 6.04, "gap_in_r2scan_ev": 4.88, "levels": [{"charges": "+1/0", "above_valence_edge_in_hse06_ev": 4.07, "below_conduction_edge_in_hse06_ev": 1.96, "above_valence_edge_in_r2scan_ev": 3.37}, {"charges": "0/−1", "above_valence_edge_in_hse06_ev": 5.11, "below_conduction_edge_in_hse06_ev": 0.93, "above_valence_edge_in_r2scan_ev": 4.3}], "vertical_levels": [{"from_charge": "+1", "to_charge": "0", "above_valence_edge_in_hse06_ev": 5.43, "below_conduction_edge_in_hse06_ev": 0.6}, {"from_charge": "0", "to_charge": "+1", "above_valence_edge_in_hse06_ev": 2.71, "below_conduction_edge_in_hse06_ev": 3.33}, {"from_charge": "0", "to_charge": "−1", "above_valence_edge_in_hse06_ev": 6.3, "below_conduction_edge_in_hse06_ev": -0.27, "notes_on_hse06": ["Here it lies within the conduction band."]}, {"from_charge": "−1", "to_charge": "0", "above_valence_edge_in_hse06_ev": 3.81, "below_conduction_edge_in_hse06_ev": 2.22}], "u_by_charge_in_hse06_ev": {"0": 1.04}, "states_in_hse06": [{"charge": "+1", "unpaired_electrons": 0, "lowest_of_the_charges_tried_at_fermi_levels": "below 4.07 eV", "formation_energy_in_r2scan_ev": 0.13, "correction_included_in_hse06_ev": 0.09, "bonds_of_the_added_Nb": "O at 1.84, O at 1.87, O at 1.90, O at 1.97, O at 2.17, O at 2.58 Å", "unpaired_electrons_tried_in_either_method": [0], "starts": {"HSE06": 2, "r²SCAN": 7}, "largest_force_ev_per_angstrom": 0.029, "relaxed_positions_of_atoms_that_moved_over_0.15_angstrom": {"O31": [2.09, 10.8, 8.37], "O33": [4.63, 9.85, 8.21], "O43": [3.47, 10.28, 10.54], "O48": [2.79, 8.21, 9.07], "Si98": [3.2, 9.73, 9.06]}}, {"charge": "0", "unpaired_electrons": 1, "carriers": "on or beside the defect", "lowest_of_the_charges_tried_at_fermi_levels": "above 4.07 eV and below 5.11 eV", "formation_energy_in_r2scan_ev": 3.5, "bonds_of_the_added_Nb": "O at 1.92, O at 1.98, O at 1.98, O at 2.05, O at 2.26, O at 2.44 Å", "atoms_with_most_spin": [{"atom": "Nb108", "spin": 0.77}], "unpaired_electrons_tried_in_either_method": [1], "starts": {"HSE06": 2, "r²SCAN": 9}, "largest_force_ev_per_angstrom": 0.026, "relaxed_positions_of_atoms_that_moved_over_0.15_angstrom": {"O70": [0.6, 1.99, 8.71]}}, {"charge": "−1", "unpaired_electrons": 2, "carriers": "on or beside the defect", "lowest_of_the_charges_tried_at_fermi_levels": "above 5.11 eV", "formation_energy_in_r2scan_ev": 7.8, "correction_included_in_hse06_ev": 0.24, "bonds_of_the_added_Nb": "O at 1.97, O at 1.99, O at 2.03, O at 2.13 Å", "atoms_with_most_spin": [{"atom": "Nb108", "spin": 1.57}], "other_minima": [{"uncorrected_energy_over_this_in_hse06_ev": 0.51, "unpaired_electrons": 0}], "unpaired_electrons_tried_in_either_method": [0, 2], "starts": {"HSE06": 3, "r²SCAN": 15}, "largest_force_ev_per_angstrom": 0.02, "relaxed_positions_of_atoms_that_moved_over_0.15_angstrom": {"O31": [2.45, 10.55, 8.33], "O33": [4.92, 9.55, 8.26], "O35": [4.22, 11.24, 3.81], "O47": [0.78, 9.25, 3.71], "O52": [9.55, 2.99, 8.4], "O56": [0.86, 2.55, 5.44], "O57": [3.26, 9.41, 2.13], "O70": [0.52, 2.14, 8.78], "O83": [1.84, 11.18, 5.17], "O89": [2.24, 1.11, 2.81], "Si98": [3.46, 9.54, 9.1], "Nb108": [1.53, 0.72, 7.74]}}]}